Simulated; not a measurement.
{"formula": "Na3TiF6", "space_group": "P2_1/c", "property": "orbital make-up of the electronic states", "method": {"name": "r²SCAN+U (U = 1.4 eV on Ti), with Löwdin's projections of the states", "program": "our DFT code", "known_error": "In our tests on eleven compounds of Cr to Ni, VASP's U, which acts on other orbitals than our DFT code's, gave the d states 1 to 9 points more of the valence edge, in one made the lowest empty state another band's, and moved the d states' centre up by up to 0.4 eV and the anion's p down by up to 0.6 in the five where those were compared, while another choice of orbitals often changes a share by 10 to 60% of itself."}, "notes": ["Our DFT code projects the states on free atoms' orbitals, made orthogonal by Löwdin's method, and our own script averages over energy, so counts and shares are approximate.", "A shell's centre is the mean energy of the middle 80% of its filled states, over all its element's atoms, and its marks are the means around their 10% and 90% points. Its count includes its share of the bonds, so a formally empty shell has one too.", "What a shell has below the lowest energy that is counted, as in the 2s bands of N, O and F, is left out, so its count can be short.", "Energies are from the valence-band top, and states are counted down to −12 eV. A shell may have gaps between its marks, so its centre is a mean and needn't be a level. Weight in a distant band can pull a mark far out, and the centre too.", "The U lowers the filled states of the shell that it acts on and raises the empty ones, so these figures depend on its size.", "The shares of the highest filled and the lowest empty state are means over any states that are degenerate with them. Those within 0.3 eV can differ, since a flatter band nearby can outweigh that state.", "The rest of the states lies in shells that aren't named, such as most elements' outer s, or in no orbital, as between the atoms. Most metals' empty p shells aren't projected on, so their neighbours' counts and shares take in part of that weight.", "The remaining notes are on the crystal's structure and ground state.", "In our tests on five chlorides and bromides, the gap in r²SCAN with a U was up to 1.5 eV too narrow. We have tested no fluoride, whose gap may be several eV too narrow.", "r²SCAN+U can choose the wrong magnetic order, or give one to a crystal that really has none.", "A U can give moments to a compound with one d electron that really has none, as it does the metal SrVO₃, and VO₂, whose ions really pair."], "caution": "The crystal's structure or ground state is in some doubt; see the notes after the results.", "structure": {"cell": {"a": 5.527, "b": 5.71, "c": 9.615, "beta": 123.78}, "sites": [["Na", "2a", 0, 0, 0], ["Na", "4e", 0.2265, 0.0605, 0.7417], ["Ti", "2d", 0.5, 0, 0.5], ["F", "4e", 0.1471, 0.1768, 0.443], ["F", "4e", 0.2563, 0.7202, 0.4246], ["F", "4e", 0.3923, 0.0635, 0.2668]], "relaxed_in": "r²SCAN+U (U = 1.4 eV on Ti)", "starting_structure": "a calculated one from the Materials Project"}, "values": {"filled_shells": {"Ti 3d": {"electrons_per_atom": 2.0, "centre_eV": -3.74, "lower_mark_eV": -6.8, "upper_mark_eV": 0.0}, "F 2p": {"electrons_per_atom": 5.7, "centre_eV": -5.67, "lower_mark_eV": -6.7, "upper_mark_eV": -4.8}}, "shares_within_0.3_eV_of_the_valence_band_top_percent": {"Ti 3d": 84, "F 2p": 14, "the rest": 2}, "shares_within_0.3_eV_of_the_conduction_band_bottom_percent": {"Ti 3d": 89, "F 2p": 9, "the rest": 2}, "shares_of_the_highest_filled_state_percent": {"Ti 3d": 83, "F 2p": 16, "the rest": 1}, "shares_of_the_lowest_empty_state_percent": {"Ti 3d": 88, "F 2p": 9, "the rest": 3}, "other_spins_edge_below_the_valence_band_top_eV": 4.68, "other_spins_edge_above_the_conduction_band_bottom_eV": 0.66, "top_and_bottom_have_opposite_spins": false}, "ground_state": {"method": "r²SCAN+U", "program": "our DFT code", "energy_above_hull_meV_per_atom": 0, "magnetic_order": "ferromagnetic", "kind_of_order_is_decided_in_this_method": false}, "notes_on_the_results": {"notes": ["The remaining notes are on the crystal's structure and ground state.", "The magnetic order is undecided, since the lowest states are too close to rank with confidence.", "The electrons with a U may settle in several states, and this is the lowest that a search found in this cell."]}, "run_times": {"this_property": ["Our DFT code, r²SCAN+U single point with density of states (20 atoms, 100 k-points, 700-point k-mesh for the density of states, spin-polarised): 2.2 min on 16 vCPUs (Intel Xeon)."]}}